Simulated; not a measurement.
{"formula": "SrZnGe", "space_group": "P6_3/mmc", "property": "relaxed structure and formation energy", "method": {"name": "r²SCAN", "program": "dft", "known_error": "On alloys and other crystals with few anions or none in our tests, it missed measured formation enthalpies by 0.05 eV per atom and volumes by 1.5% on average. Its competing phases and elements may have used any of our builds. Put on one zero, their energies agreed within 0.13 meV per atom in nine of ten, but about one magnetic run in fifty ended in another state."}, "notes": ["A learned potential took the relaxation's first steps, and DFT finished it. No distortion of lower symmetry was looked for, except any that an order of spins or orbitals brings, so the crystal may be unstable against one.", "The hull is built from a list of measured and predicted phases of these elements, in the same method. Most of those were relaxed by a learned potential and then loosely by DFT, which in a few left the potential's cell as it was.", "The states at the Fermi level are averaged over about 0.1 eV.", "A label such as Sr1 counts that element's sites, in the structure's order.", "The formation energy is relative to fcc Sr (ferromagnetic in r²SCAN, unlike the real metal; the moments lower that metal by about 8 meV per Sr atom), hcp Zn and diamond Ge."], "values": {"formation_energy_eV_per_atom": -0.615, "energy_above_hull_meV_per_atom": 15, "cohesive_energy_eV_per_atom": 3.0, "band_gap_eV": 0.0, "states_at_fermi_level_per_eV_per_atom": 0.23, "unenhanced_sommerfeld_coefficient_mJ_per_K2_per_mol_of_atoms": 0.54, "density_g_per_cm3": 5.08, "volume_Å3_per_atom": 24.57, "magnetic_order": "none", "dimensions_of_bonding": 3, "is_polar": false, "nearest_neighbours_Å": {"Zn–Ge": 2.49, "Sr–Ge": 3.36, "Sr–Zn": 3.38}, "neighbours": {"Sr1": "6 Ge at 3.36 Å and 6 Zn at 3.38 Å", "Sr2": "6 Zn at 3.38 Å and 6 Ge at 3.40 Å", "Zn": "3 Ge at 2.49 Å and 6 Sr at 3.38 Å", "Ge": "3 Zn at 2.49 Å and 6 Sr (3 at 3.36 and 3 at 3.40 Å)"}, "lowest_mixture_of_other_formulas": [{"formula": "Sr3Zn2Ge4", "space_group": "C2/m", "share_of_atoms": 0.5, "formation_energy_eV_per_atom": -0.615, "structure_is_from": "Alexandria"}, {"formula": "Sr3Zn4Ge2", "space_group": "C2/m", "share_of_atoms": 0.5, "formation_energy_eV_per_atom": -0.481, "structure_is_from": "Alexandria"}], "energy_above_that_mixture_meV_per_atom": -67}, "structure": {"cell": {"a": 4.309, "c": 18.337}, "sites": [["Sr", "2a", 0, 0, 0], ["Sr", "2b", 0, 0, 0.25], ["Zn", "4f", "1/3", "2/3", 0.1252], ["Ge", "4f", "1/3", "2/3", 0.6235]], "relaxed_in": "r²SCAN", "before_relaxation": {"source": "a calculated one from the Alexandria database", "space_group": "P6_3/mmc", "cell": {"a": 4.353, "c": 18.385}, "sites": [["Sr", "2a", 0, 0, 0], ["Sr", "2b", 0, 0, 0.25], ["Zn", "4f", "1/3", "2/3", 0.1252], ["Ge", "4f", "1/3", "2/3", 0.6235]]}}, "notes_on_the_results": {"notes": ["The crystal lies 15 meV per atom above another structure of this formula, one built by analogy with a form of SrZnSi, in space group P6_3/mmc too but with its atoms arranged differently. That structure has a formation energy of −0.630 eV per atom and 24.5 Å³ per atom, and is listed with 6 atoms in its primitive cell. On its own mesh of k-points, that structure's gap is zero in r²SCAN.", "No lower state came from starting with parallel spins.", "Its electrons could fill whole bands, but these overlap the next by at least 0.82 eV."]}, "run_times": {"relaxation_and_ground_state": ["The learned potential PET-MAD, first guess at the structure, which DFT may not use (12 atoms): 11 s on 4 vCPUs (Intel Xeon).", "r²SCAN single point, 5 runs (12 atoms): from 11 s (128 k-points, light settings) to 19 s (432 k-points) on 4 vCPUs (AMD EPYC), summing to 78 s.", "r²SCAN relaxation (12 atoms, 162 k-points, 4 steps): 9 s on 16 vCPUs (AMD EPYC).", "r²SCAN single point with band energies (12 atoms, 243 k-points, bands at 90 k-points): 10 s on 16 vCPUs (AMD EPYC).", "Together these used 11 vCPU-minutes."]}}